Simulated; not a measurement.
{"formula": "ErCo3B2", "space_group": "P6/mmm", "property": "optical response and colour of a metal", "method": {"name": "r²SCAN", "program": "our DFT code", "known_error": "In our tests on 21 metals, its reflectance near 633 nm missed the measured one by 4 percentage points in the median, but by 19 to 28 in copper, TiN and AuAl₂, and in an earlier test by 38 in VN."}, "notes": ["The spectrum is that of independent particles, without local fields or spin–orbit coupling. The free electrons' damping isn't calculated, but taken as 0.1 eV. The transitions between bands are smeared by 0.1 eV, and their lifetimes, which would smooth peaks and dips, are left out.", "A reflectance is a flat surface's at normal incidence, and the colour is that of its mirror reflection in daylight. They and ε are means over polarisations. The film is free-standing and has that mean ε, and the sunlight is AM1.5G. The sphere is far smaller than the wavelength, and a value for a range is a mean over photon energy.", "These are the figures of the magnetic order that is given, and can change much with that order. The plasma energy and colour can be far off if the moments are false. The 4f electrons of Er are held in the core, so every transition from or to them is missing.", "The lowest plasmon is taken as the first energy at which ε₁ rises through zero with an ε₂ under 2, or under 5 if that zero is sharp. The strongest peak of energy loss can lie far higher. Over 8 eV ε₁ often grazes zero, so the plasmon can be many eV wide, and another zero could have counted. Its energy hasn't been tested against measurement.", "The remaining notes are on the crystal's structure and ground state.", "Er is calculated as trivalent, with its 4f electrons held in the core, so their moment and levels are left out. Its PAW file is pslibrary's, regenerated with an added f projector that was set by agreement with VASP.", "r²SCAN puts the magnetic metals Cr, Fe and Co too low in energy beside many of their compounds, so one that has been made can seem unstable, most of all where that element is among its competing phases.", "r²SCAN can give a metal moments that are too large, or that the real one lacks, and can choose the wrong order."], "values": {"unscreened_plasma_energy_of_free_electrons_eV": 3.52, "least_unscreened_plasma_energy_over_polarisations_eV": 2.71, "polarisation_of_plasmon_and_onset": "along c", "lowest_plasmon_eV": 13.86, "interband_onset_eV": null, "reflectance_percent": {"450 nm": 47, "550 nm": 50, "633 nm": 56, "650 nm": 57}, "permittivity_at_633_nm": {"ε1": -1.2, "ε2": 20}, "interband_ε2": {"0.5 eV": 42, "0.75 eV": 40, "1 eV": 35, "1.25 eV": 28, "1.5 eV": 26, "2 eV": 19, "3 eV": 12, "5 eV": 7.7}, "plasmonic_quality_−ε1/ε2_at_633_nm": 0.06, "colour_CIELAB": {"L*": 77, "a*": 2, "b*": 5, "C*": 5}, "sunlight_absorbed_by_an_opaque_piece_percent": 44, "daylight_through_a_10_nm_film_percent": 26, "width_of_hyperbolic_range_eV": 0.0, "absorption_of_a_small_sphere_in_water_um2_per_um3": {"400 to 700 nm": 16, "700 to 1350 nm": 4.7}, "mean_interband_ε2_from_800_to_2500_nm": 34}, "structure": {"cell": {"a": 4.997, "c": 2.929}, "sites": [["Er", "1a", 0, 0, 0], ["Co", "3g", 0.5, 0, 0.5], ["B", "2c", "1/3", "2/3", 0]], "relaxed_in": "r²SCAN", "starting_structure": "a measured one from the Crystallography Open Database"}, "ground_state": {"method": "r²SCAN", "program": "our DFT code", "energy_above_hull_meV_per_atom": 13, "magnetic_order_without_4f_moments": "ferrimagnetic", "kind_of_order_is_decided_in_this_method": false}, "notes_on_the_results": {"notes": ["The free electrons' plasma energy is 3.52 eV (2.7 across c and 4.7 along c). The plasmon is given for light polarised along c, where the crystal conducts best. That polarisation's ε₁ first rises through zero at 1.36 eV, but with an ε₂ of 24 that is too damped to count as a plasmon. The lowest zero that is sharp, or has little loss, is the plasmon at 13.86 eV.", "Up to 8 eV, the mean ε₂ of the transitions between bands has a local peak of 10 at 5.3 eV. For light polarised along c, the ε₂ of the transitions between bands is already over 1 at 0.3 eV, the lowest energy that is looked at, so no onset is given. A clear window, in which it stays under 1 just above the plasmon, is looked for only where the plasmon lies under 5 eV.", "At 633 nm, by axis, ε is 2.1 + 22i across c and −7.7 + 17i along c. Depending on the polarisation, the reflectance runs from 52 to 62%, a contrast of 9 points by the unrounded values.", "The absorption of a small sphere of it in water has no strong, clear peak between 0.5 and 5 eV, but rises to 40 μm² per μm³ by 5 eV. The sphere's plasmon needs ε₁ near −3.5 and a small ε₂.", "From 5.73 eV to 8 eV, the highest that is looked at, ε₁ is negative for one polarisation and positive for another, and that is the widest of several such stretches. But to count as hyperbolic it has to be larger in size than ε₂ in both, and no such range is 0.05 eV wide. Within that stretch it comes nearest at 7.60 eV, where ε is 1.4 + 5.7i across c and −2.0 + 5.9i along c."]}, "run_times": {"this_property": ["Our DFT code, r²SCAN single point with independent-particle optics (6 atoms, 1,700 k-points, 42 empty bands, spin-polarised): 3.9 min on 16 vCPUs (AMD EPYC)."]}}